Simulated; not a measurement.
{"formula": "CaMo2O2(PO4)2", "space_group": "C2/c", "property": "Bader charges", "method": {"name": "r²SCAN+U (U = 2.7 eV on Mo), with Bader's analysis of the density", "program": "our DFT code", "known_error": "In our tests on over 100 crystals, our DFT code's and VASP's mean charges of an element differed by 0.01 e in the median, and by about 0.3 e at most, in perchlorates, where our DFT code's match a calculation with all the electrons."}, "notes": ["Sites are numbered by element in the order of the structure's list, and are given only where an element's atoms differ by 0.05 e or more.", "A Bader charge is not an oxidation state: in a salt it's usually smaller, and in an alloy it also counts how the atoms share the space.", "Our own script averages the atoms' charges, and gives any maximum of the density on a bond between two like atoms of a non-metal or metalloid to those atoms.", "The remaining notes are on the crystal's structure and ground state.", "The gap in r²SCAN+U may be too narrow, but a U on Mo or W can also open a gap in a crystal that is really a metal.", "r²SCAN+U can choose the wrong magnetic order, or give one to a crystal that really has none.", "With a U, an order of the d orbitals can distort a crystal far more than it really does."], "values": {"mean_charges_e": {"Ca": 1.71, "Mo": 2.38, "P": 3.88, "O": -1.42}, "charges_of_unlike_sites_e": {"Mo1": 2.16, "Mo2": 2.61, "O1": -1.03, "O2": -1.53, "O3": -1.53, "O4": -1.51, "O5": -1.52}, "mean_basin_volumes_Å3": {"Ca": 12.6, "Mo": 11.2, "P": 2.7, "O": 13.9}}, "structure": {"cell": {"a": 12.135, "b": 7.459, "c": 9.944, "beta": 126.9}, "sites": [["Ca", "4e", 0, 0.3727, 0.25], ["Mo", "4a", 0, 0, 0], ["Mo", "4c", 0.25, 0.25, 0], ["P", "8f", 0.2051, 0.3744, 0.6583], ["O", "8f", 0.0932, 0.128, 0.9176], ["O", "8f", 0.131, 0.2165, 0.537], ["O", "8f", 0.1376, 0.151, 0.23], ["O", "8f", 0.158, 0.3958, 0.7721], ["O", "8f", 0.1604, 0.4599, 0.0444]], "relaxed_in": "r²SCAN+U (U = 2.7 eV on Mo)", "starting_structure": "a calculated one from the Alexandria database"}, "ground_state": {"method": "r²SCAN+U", "program": "our DFT code", "energy_above_hull_meV_per_atom": 3, "magnetic_order": "antiferromagnetic", "kind_of_order_is_decided_in_this_method": false}, "notes_on_the_results": {"notes": ["The remaining notes are on the crystal's structure and ground state.", "The crystal's relaxation began in space group Fddd with 30 atoms in the primitive cell, and didn't keep that symmetry."]}, "run_times": {"this_property": ["Our DFT code, r²SCAN+U single point with Bader charges (60 atoms, 64 k-points, spin-polarised): 3.6 min on 16 vCPUs (AMD EPYC)."]}}